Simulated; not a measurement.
{"formula": "CoSn2", "space_group": "C2/m", "property": "electric field gradients and quadrupole couplings", "method": {"name": "r²SCAN", "program": "dft", "known_error": "In our tests on 74 crystals, none a known magnet or with a U, 83 quadrupole couplings lay typically 10% from the measured ones, but small ones can be far off, and in four salts with nearly degenerate d orbitals Fe's Mössbauer splittings were mostly 1.6 to 3 times too large."}, "notes": ["The gradients are for atoms at rest. Vzz is the tensor's principal value of largest size. A coupling is the size of eQVzz/h, for the isotope's tabulated quadrupole moment Q (Stone, IAEA, INDC(NDS)-0833, 2021). A site's number counts its element's sites in the structure's order.", "Spin–orbit coupling is left out, which can move the gradients at and beside Sn. In our tests it moved some heavy elements' by next to nothing, and Bi's in Bi₂Se₃ by over half.", "The gradients are those of the magnetic state, whose order, uneven filling of the orbitals or slight distortion can give a site a gradient or an asymmetry that the structure's symmetry forbids. Where it makes a site's atoms differ, the largest is given. An NQR line leaves out the hyperfine field of that order, which would split it.", "The remaining notes are on the crystal's structure and ground state.", "r²SCAN puts the magnetic metals Cr, Fe and Co too low in energy beside many of their compounds, so one that has been made can seem unstable, most of all where that element is among its competing phases. r²SCAN puts grey tin, the reference for Sn, about 0.1 eV per atom too far below white tin, the metal (against the real difference in Mehl et al., arXiv:2010.07168). So a metal's formation energy can be about 0.1 eV too high for each Sn atom, as our fit to measured intermetallics also finds, with a wide scatter. That changes its energy above the hull only where elemental Sn is a competing phase.", "r²SCAN can give a metal moments that are too large, or that the real one lacks, and can choose the wrong order."], "caution": "Some of these results are doubtful; see the notes after them.", "structure": {"cell": {"a": 9.346, "b": 3.946, "c": 7.422, "beta": 121.78}, "sites": [["Co", "4i", 0.1373, 0, 0.167], ["Sn", "4i", 0.1773, 0, 0.5764], ["Sn", "4i", 0.4054, 0, 0.1147]], "relaxed_in": "r²SCAN", "starting_structure": "a calculated one from the Alexandria database"}, "values": {"sites": {"Co": {"Vzz_1e21_V_per_m2": -2.94, "asymmetry": 0.86, "Vzz_axis": "along b", "isotope": "59Co", "quadrupole_coupling_size_MHz": 29.8, "highest_NQR_line_MHz": 5.88}, "Sn1": {"Vzz_1e21_V_per_m2": 6.58, "asymmetry": 0.12}, "Sn2": {"Vzz_1e21_V_per_m2": 14.8, "asymmetry": 0.12}}}, "ground_state": {"method": "r²SCAN", "program": "dft", "energy_above_hull_meV_per_atom": 144, "magnetic_order": "ferromagnetic"}, "notes_on_the_results": {"notes": ["By Löwdin's projections, Co's d orbitals hold 7.97 electrons, and dxy + dx²−y² − (dxz + dyz)/2 − dz² is −0.16, with z along the axis of Vzz. These counts move charge from anions to cations, so they compare only between sites with like neighbours, and to about 0.03 electron. A positive imbalance makes Vzz more positive, but uneven p orbitals, which aren't counted, often outweigh it.", "At Sn1 and Sn2, a coarser mesh of k-points may change the gradient by up to a quarter, or by 0.04 × 10²¹ V/m² where it is small.", "Where the asymmetry is near 1, Vzz's sign and axis say little.", "The remaining notes are on the crystal's structure and ground state.", "Another structure of this formula, one built by analogy with a form of IrSn₂, in space group Fm-3m, lies 86 meV per atom below the crystal.", "Another structure of this formula, a measured one (COD 1524261) in space group I4/mcm, lies 30 meV per atom below the crystal."]}, "run_times": {"this_property": ["r²SCAN single point with electric field gradients, 2 runs (6 atoms, spin-polarised): 2.1 min (3,456 k-points) and 2.3 min (1,728 k-points) on 16 vCPUs (AMD EPYC).", "r²SCAN single point (6 atoms, 1,152 k-points, spin-polarised): 52 s on 16 vCPUs (AMD EPYC).", "Together these used 83 vCPU-minutes."]}}